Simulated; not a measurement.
{"material": "amorphous SiO₂/largely crystalline HfO₂ with an oxide layer of 50% Ba and 50% Po", "family": "dipole layers between amorphous silica and largely crystalline hafnia", "design": {"dopant": "Ba", "codopant": "Po", "share": 50}, "added_cations_1e14_per_cm2": {"Ba": 3.63, "Po": 3.63}, "method": "Learned potentials made this structure. NEP89 quenched the two films, and PET-MAD relaxed them, and then, with every mass set to 25 u, melted the middle of the stack at 5000 K, held it at 3200 K for 4.5 ps, cooled it to 1400 K in 9 ps and then to 100 K, and relaxed it. r²SCAN at 500 eV (PAW, Γ point, dipole correction) then relaxed it for up to 12 steps, towards 0.12 eV/Å. Atoms tagged 0 stayed where the potentials put them, and those tagged 2 moved as one body. The undoped stacks' and crystalline oxides' values were calculated beforehand in the DFT code, with the same PAW files. A threshold shift is the vacuum step of a blank, which is the same stack with a layer of HfO₂, less this stack's.", "check_against_measurements": "This method missed its check: for six elements, differences between mean shifts were 0.32 V off, where 0.25 was allowed and predicting no change gives 0.44. That supports a large change's direction, and not its size. The other quantities are unchecked. No measured shift was compared for Ba. No measured shift was compared for Po.", "limits": "There is no silicon channel, gate metal or fixed charge, and the layer was put at the interface by hand. The potentials have no explicit long-range electrostatics. PET-MAD's energies favour large dipoles more than r²SCAN's do, so it probably exaggerates differences between layers. The slab's free faces can set its gap. The melt's height is fixed by an assumed volume for each oxide, which the added thickness mostly repeats.", "note": "This is one small glass. Its step scatters from glass to glass by 0.6 to 1.2 V, depending on the layer, so only the mean of many is a prediction. A state's shares are as the DFT code divides it among the atoms, and another division would give other shares.", "zero_of_the_shifts": "The blank only adds HfO₂ to HfO₂, which should shift nothing, yet its vacuum step lies 0.26 ± 0.05 V from that of the stack with no layer, for an unknown cause. So the zero of these shifts is unsure by about that much, and those from the blank were mostly more negative than the measured ones.", "threshold_shift_of_all_cells_V": {"mean": -1.152, "standard_error": 0.073, "cells": 127, "mean_from_the_stack_with_no_layer": -0.888}, "r2SCAN": {"vacuum_step_hafnia_less_silica_eV": 0.398, "slab_gap_eV": 2.073, "highest_filled_state_shares": {"O": 0.94, "Si": 0.0, "Hf": 0.05, "Po": 0.0, "Ba": 0.0}, "lowest_empty_state_shares": {"O": 0.47, "Si": 0.03, "Hf": 0.0, "Po": 0.49, "Ba": 0.01}, "threshold_shift_V": -1.942, "largest_force_left_eV_per_angstrom": 0.079, "dopants": {"Ba": {"effective_coordination_number": 4.63, "oxygen_bond_angstrom": 2.613, "share_of_its_oxygens_on_Si": 0.37, "share_of_its_oxygens_on_Hf": 0.47}, "Po": {"effective_coordination_number": 3.67, "oxygen_bond_angstrom": 2.079, "share_of_its_oxygens_on_Si": 0.5, "share_of_its_oxygens_on_Hf": 0.36}}, "Si_O_Si_bridges": 41, "oxygens_on_one_Si": 14, "O_O_bonds": 0}, "structure_from_the_learned_potentials": {"cell_angstrom": [10.5, 10.5, 30.0], "elements": "O Si Si Si O O O Si O O O O O O O Si O O Si Si O O Si O O Si O O Si O Si O Si O Si O O O Si O O O O O Si Si O O O Si O O O O Si O O Si O O O O O Si O Si O Si Si Si O O O O O Hf O Hf O O Hf Hf Hf Hf Hf O O O Hf O O O O Hf O Hf O O O O O O O O O O O O O Hf O Hf Hf O Hf Hf O O O O Hf Hf O O O Hf O O Hf O Hf Hf Hf O O O Hf O O O O Hf O O O Po Po O O O Ba O O Ba Po O Ba Po Ba O O O O O", "tags": "11101010011010101100010010001110100001111110111101101010100001010011101011112111111121212122222122121222122212212221111121112221112222112212212111111111111111111111", "positions_angstrom": [[8.441, 4.604, 10.947], [7.458, 9.204, 10.5], [1.26, 10.051, 11.087], [6.634, 8.382, 7.578], [9.235, 2.43, 12.522], [3.826, 2.789, 8.893], [9.422, 9.05, 16.067], [9.465, 2.589, 8.346], [0.504, 2.255, 7.882], [7.982, 6.967, 17.458], [1.177, 8.73, 10.079], [0.215, 10.23, 7.839], [6.597, 8.482, 11.676], [9.564, 5.928, 6.158], [7.499, 0.324, 10.718], [0.152, 10.073, 6.204], [5.544, 6.808, 16.896], [6.607, 2.904, 10.904], [8.408, 1.641, 5.909], [4.251, 2.934, 7.353], [5.741, 6.997, 7.58], [5.034, 0.943, 11.426], [5.97, 5.375, 7.501], [7.142, 5.053, 6.437], [6.32, 5.791, 11.271], [5.689, 0.572, 6.171], [8.088, 7.968, 7.035], [10.138, 7.206, 8.469], [9.498, 3.396, 11.279], [0.316, 9.821, 12.304], [6.881, 4.455, 10.477], [8.391, 1.663, 7.544], [3.206, 3.596, 10.13], [6.766, 9.087, 9.02], [2.854, 0.858, 6.217], [1.548, 0.157, 5.545], [4.211, 0.313, 5.501], [1.082, 0.809, 10.049], [10.326, 7.837, 9.93], [7.049, 1.252, 13.097], [4.353, 4.483, 10.873], [6.692, 8.165, 14.766], [2.023, 4.693, 9.807], [4.683, 4.481, 7.054], [6.811, 5.854, 17.404], [3.502, 1.232, 11.947], [5.454, 2.936, 15.672], [9.438, 2.479, 9.948], [3.076, 2.492, 6.292], [8.463, 1.781, 13.782], [2.379, 5.98, 12.072], [6.43, 4.784, 8.937], [8.956, 8.556, 10.405], [9.149, 4.119, 7.949], [6.709, 3.799, 15.25], [2.651, 0.53, 7.827], [2.829, 10.278, 11.574], [9.586, 7.378, 6.935], [9.504, 0.503, 5.51], [8.792, 3.213, 5.51], [6.974, 1.133, 5.32], [2.778, 2.492, 11.207], [6.045, 9.573, 6.665], [6.58, 1.388, 11.516], [5.433, 1.809, 7.208], [8.686, 4.574, 6.455], [0.389, 4.126, 11.7], [9.81, 0.163, 16.106], [1.213, 5.364, 11.084], [1.196, 0.878, 8.461], [9.383, 0.721, 14.573], [10.424, 8.464, 6.038], [6.978, 2.911, 18.876], [3.53, 1.538, 13.492], [1.361, 2.69, 21.078], [9.936, 7.374, 17.073], [10.158, 1.338, 22.864], [3.183, 3.994, 20.52], [4.902, 2.805, 20.975], [8.387, 8.49, 21.008], [3.181, 9.444, 20.5], [10.065, 4.112, 20.568], [10.256, 9.174, 20.576], [6.504, 9.364, 20.553], [6.658, 5.117, 24.253], [1.278, 5.219, 20.601], [4.91, 9.069, 24.618], [4.83, 10.498, 20.509], [4.91, 7.701, 23.147], [0.132, 6.537, 10.873], [3.154, 3.867, 22.667], [6.658, 6.585, 22.858], [10.162, 3.867, 22.67], [10.158, 5.116, 24.256], [3.156, 1.338, 22.862], [8.472, 1.603, 18.982], [4.905, 3.82, 24.618], [1.411, 9.066, 24.619], [4.653, 9.662, 16.752], [10.157, 6.586, 22.863], [4.85, 7.957, 21.051], [1.41, 3.819, 24.63], [1.407, 1.009, 24.68], [8.408, 1.012, 24.678], [2.815, 2.749, 19.008], [8.404, 6.264, 24.677], [6.665, 3.865, 22.67], [4.909, 1.01, 24.672], [8.477, 2.544, 20.991], [4.909, 2.451, 23.146], [6.666, 9.114, 22.664], [1.323, 1.437, 19.463], [1.408, 7.701, 23.144], [1.407, 6.262, 24.677], [8.409, 7.703, 23.145], [1.546, 6.694, 19.219], [2.638, 0.055, 18.648], [10.051, 5.985, 15.58], [8.415, 5.126, 20.57], [3.19, 8.045, 18.951], [10.158, 10.363, 24.25], [4.766, 6.654, 19.444], [6.107, 8.199, 18.954], [2.674, 9.061, 15.002], [3.16, 6.587, 22.862], [6.66, 10.366, 24.249], [10.16, 9.115, 22.663], [9.994, 0.324, 19.518], [6.672, 4.047, 20.513], [10.336, 7.964, 18.987], [1.407, 2.454, 23.154], [8.41, 2.455, 23.151], [3.157, 10.362, 24.249], [8.413, 3.821, 24.628], [4.791, 6.929, 13.064], [1.471, 7.602, 17.045], [3.157, 5.115, 24.254], [6.662, 1.337, 22.859], [7.199, 0.08, 19.135], [4.91, 6.263, 24.68], [8.412, 9.069, 24.62], [2.479, 9.312, 16.927], [3.157, 9.114, 22.662], [8.892, 1.092, 17.053], [3.194, 5.475, 18.964], [6.928, 6.796, 13.304], [10.31, 4.153, 16.629], [6.29, 5.373, 18.83], [8.052, 2.991, 14.772], [1.636, 3.851, 16.039], [0.82, 7.993, 13.88], [0.88, 0.134, 16.537], [1.506, 10.491, 20.925], [4.892, 1.607, 18.185], [4.304, 6.536, 11.139], [4.915, 5.272, 20.862], [4.762, 9.81, 13.98], [6.48, 8.739, 16.978], [3.453, 3.894, 14.366], [0.056, 5.528, 18.173], [10.258, 2.876, 18.883], [7.348, 4.676, 16.474], [6.259, 4.899, 14.097], [1.461, 7.898, 20.963]]}, "structure_after_r2SCAN": {"cell_angstrom": [10.5, 10.5, 30.0], "elements": "O Si Si Si O O O Si O O O O O O O Si O O Si Si O O Si O O Si O O Si O Si O Si O Si O O O Si O O O O O Si Si O O O Si O O O O Si O O Si O O O O O Si O Si O Si Si Si O O O O O Hf O Hf O O Hf Hf Hf Hf Hf O O O Hf O O O O Hf O Hf O O O O O O O O O O O O O Hf O Hf Hf O Hf Hf O O O O Hf Hf O O O Hf O O Hf O Hf Hf Hf O O O Hf O O O O Hf O O O Po Po O O O Ba O O Ba Po O Ba Po Ba O O O O O", "tags": "11101010011010101100010010001110100001111110111101101010100001010011101011112111111121212122222122121222122212212221111121112221112222112212212111111111111111111111", "positions_angstrom": [[8.393, 4.63, 10.938], [7.415, 9.218, 10.521], [1.196, 10.08, 11.112], [6.634, 8.382, 7.578], [9.111, 2.539, 12.566], [3.826, 2.789, 8.893], [9.067, 9.3, 16.22], [9.465, 2.589, 8.346], [0.504, 2.255, 7.882], [7.707, 7.119, 17.613], [1.125, 8.74, 10.13], [0.215, 10.23, 7.839], [6.552, 8.493, 11.679], [9.564, 5.928, 6.158], [7.429, 0.342, 10.754], [0.152, 10.073, 6.204], [5.28, 7.026, 16.966], [6.545, 2.927, 10.908], [8.408, 1.641, 5.909], [4.251, 2.934, 7.353], [5.741, 6.997, 7.58], [4.954, 0.968, 11.443], [5.97, 5.375, 7.501], [7.142, 5.053, 6.437], [6.257, 5.814, 11.288], [5.689, 0.572, 6.171], [8.088, 7.968, 7.035], [10.138, 7.206, 8.469], [9.445, 3.43, 11.286], [0.195, 9.928, 12.294], [6.827, 4.484, 10.498], [8.391, 1.663, 7.544], [3.163, 3.614, 10.108], [6.766, 9.087, 9.02], [2.854, 0.858, 6.217], [1.548, 0.157, 5.545], [4.211, 0.313, 5.501], [1.06, 0.813, 10.038], [10.282, 7.841, 9.945], [6.928, 1.351, 13.121], [4.3, 4.528, 10.819], [6.542, 8.243, 14.817], [1.958, 4.687, 9.782], [4.683, 4.481, 7.054], [6.51, 6.04, 17.491], [3.428, 1.274, 11.963], [5.264, 3.038, 15.7], [9.421, 2.499, 9.954], [3.076, 2.492, 6.292], [8.298, 1.944, 13.83], [2.354, 5.995, 12.033], [6.43, 4.784, 8.937], [8.918, 8.573, 10.401], [9.149, 4.119, 7.949], [6.496, 3.948, 15.313], [2.651, 0.53, 7.827], [2.746, 10.313, 11.637], [9.586, 7.378, 6.935], [9.504, 0.503, 5.51], [8.792, 3.213, 5.51], [6.974, 1.133, 5.32], [2.723, 2.51, 11.173], [6.045, 9.573, 6.665], [6.498, 1.416, 11.531], [5.433, 1.809, 7.208], [8.686, 4.574, 6.455], [0.347, 4.14, 11.709], [9.556, 0.38, 16.209], [1.174, 5.371, 11.075], [1.196, 0.878, 8.461], [9.196, 0.895, 14.649], [10.424, 8.464, 6.038], [6.663, 3.107, 18.973], [3.435, 1.635, 13.495], [1.043, 2.939, 21.187], [9.62, 7.614, 17.194], [9.833, 1.588, 22.977], [2.86, 4.22, 20.635], [4.572, 3.04, 21.05], [8.068, 8.751, 21.098], [2.854, 9.674, 20.621], [9.728, 4.325, 20.699], [9.944, 9.406, 20.694], [6.184, 9.598, 20.674], [6.333, 5.367, 24.365], [0.924, 5.462, 20.687], [4.584, 9.319, 24.73], [4.514, 10.724, 20.584], [4.584, 7.951, 23.259], [0.079, 6.526, 10.857], [2.828, 4.116, 22.779], [6.333, 6.834, 22.971], [9.836, 4.116, 22.782], [9.832, 5.365, 24.368], [2.831, 1.587, 22.974], [8.171, 1.828, 19.069], [4.58, 4.069, 24.73], [1.085, 9.315, 24.731], [4.444, 9.884, 16.915], [9.832, 6.835, 22.975], [4.535, 8.204, 21.141], [1.085, 4.068, 24.742], [1.082, 1.258, 24.792], [8.083, 1.262, 24.791], [2.476, 2.993, 19.107], [8.079, 6.513, 24.789], [6.34, 4.114, 22.782], [4.584, 1.26, 24.784], [8.151, 2.768, 21.082], [4.583, 2.7, 23.258], [6.34, 9.364, 22.776], [0.996, 1.678, 19.595], [1.082, 7.95, 23.257], [1.082, 6.512, 24.789], [8.083, 7.952, 23.257], [1.233, 6.916, 19.335], [2.3, 0.28, 18.75], [9.667, 6.238, 15.629], [8.086, 5.352, 20.642], [2.884, 8.281, 19.016], [9.833, 10.612, 24.362], [4.457, 6.864, 19.555], [5.839, 8.384, 19.076], [2.519, 9.242, 15.142], [2.834, 6.836, 22.975], [6.335, 10.615, 24.361], [9.835, 9.364, 22.775], [9.67, 0.547, 19.635], [6.353, 4.262, 20.618], [10.03, 8.197, 19.084], [1.082, 2.703, 23.266], [8.085, 2.704, 23.264], [2.832, 10.612, 24.361], [8.088, 4.07, 24.741], [4.696, 7.02, 13.053], [1.144, 7.854, 17.081], [2.832, 5.364, 24.366], [6.336, 1.586, 22.972], [6.896, 0.256, 19.165], [4.584, 6.512, 24.792], [8.086, 9.318, 24.732], [2.256, 9.503, 17.078], [2.832, 9.364, 22.774], [8.667, 1.357, 17.128], [2.877, 5.708, 19.085], [6.794, 6.902, 13.402], [10.047, 4.445, 16.648], [5.939, 5.544, 18.895], [7.855, 3.178, 14.787], [1.318, 4.218, 15.92], [0.566, 8.296, 14.115], [0.634, 0.294, 16.561], [1.191, 10.737, 21.044], [4.575, 1.81, 18.362], [4.279, 6.554, 11.154], [4.606, 5.514, 20.977], [4.614, 9.933, 14.149], [6.231, 8.938, 17.175], [3.265, 3.992, 14.405], [-0.194, 5.765, 18.195], [9.937, 3.107, 18.992], [7.06, 4.853, 16.556], [6.049, 5.044, 14.161], [1.163, 8.144, 21.055]]}, "run_times": ["melt and quench of 2 cells with the learned potential PET-MAD, 64 runs (164 atoms): 2,503 to 6,316 s each on 4 vCPUs (AMD EPYC, Intel Xeon).", "r²SCAN relaxation, 127 runs (164 atoms): 469 to 2,619 s each on 16 vCPUs (AMD EPYC, Intel Xeon).", "HSE06 single point, 4 runs (164 atoms): 750 to 1,124 s each on 16 vCPUs (AMD EPYC, Intel Xeon)."]}